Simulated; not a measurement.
{"series": "Binding of C₆H₅N₃, to give M(III) with 1 × benzotriazole, at a net charge of +3", "what_changes": "the element M", "about": "These values are gathered from the members' own records, and the series may have further members that aren't given here. A pair of members is compared in the methods that have both. The methods disagree on it if two put it in opposite orders, each by more than any stated margin, and it's otherwise too close to tell if one is within that margin. Signs are counted likewise. A percentage is null where the mean size is within the margin. Agreement between methods doesn't show that they're right.", "quantities": [{"quantity": "log₁₀ K of binding, with 12 outer waters", "methods_and_checks": ["Single points in def2-TZVPD and SMD water, with any CCSD(T) in a local approximation (DLPNO) and near its basis limit, on B3LYP-D4's structures and vibrations of the lowest forms that a learned potential proposed, at 25 °C. Any CCSD(T) has ωB97M-V's outer waters. All methods share their arrangements, which scatter by about 6 kJ/mol a solute, so small differences between members may be chance. Against 553 binding constants that were measured, or follow from measured constants, ωB97M-V's values with 12 outer waters were 2.5 powers of ten off on average (50% of their mean size), with a mean error of +1.8. The other methods' average misses were: PBE0-D3(BJ) 3.3, r²SCAN-D4 2.9, CCSD(T) 2.5 (on 131). Between like-charged cases that differ only in the ion or the ligand, the 2741 changes were off by 67% of their measured mean size, and 92% of the 1754 of a power of ten or more had the right sign. Within one oxidation state, the 2708 changes were off by 67% of their measured mean size, and 92% of the 1736 of a power of ten or more had the right sign. The check of ωB97M-V, whose marks were 2 powers of ten, 50% and 85%, was missed."], "members": [{"member": "Cr", "note": "[Cr(H₂O)₆]³⁺ + C₆H₅N₃ ⇌ [Cr(C₆H₅N₃)(H₂O)₅]³⁺ + H₂O.", "ωB97M-V": 1.0, "PBE0-D3(BJ)": 1.0, "r²SCAN-D4": 0.3}, {"member": "Fe", "note": "[Fe(H₂O)₆]³⁺ + C₆H₅N₃ ⇌ [Fe(C₆H₅N₃)(H₂O)₅]³⁺ + H₂O. Its record lists a doubt.", "ωB97M-V": 0.1, "PBE0-D3(BJ)": 0.0, "r²SCAN-D4": 0.0}, {"member": "Co", "note": "[Co(H₂O)₆]³⁺ + C₆H₅N₃ ⇌ [Co(C₆H₅N₃)(H₂O)₅]³⁺ + H₂O.", "ωB97M-V": 2.6, "PBE0-D3(BJ)": 3.5, "r²SCAN-D4": 3.5}, {"member": "Ga", "note": "[Ga(H₂O)₆]³⁺ + C₆H₅N₃ ⇌ [Ga(C₆H₅N₃)(H₂O)₅]³⁺ + H₂O.", "ωB97M-V": -1.7, "PBE0-D3(BJ)": -1.3, "r²SCAN-D4": -1.9}, {"member": "Ru", "note": "[Ru(H₂O)₆]³⁺ + C₆H₅N₃ ⇌ [Ru(C₆H₅N₃)(H₂O)₅]³⁺ + H₂O. Its record lists a doubt.", "ωB97M-V": 5.5, "PBE0-D3(BJ)": 4.5, "r²SCAN-D4": 4.9}, {"member": "Rh", "note": "[Rh(H₂O)₆]³⁺ + C₆H₅N₃ ⇌ [Rh(C₆H₅N₃)(H₂O)₅]³⁺ + H₂O.", "ωB97M-V": 7.4, "PBE0-D3(BJ)": 8.1, "r²SCAN-D4": 7.8}, {"member": "In", "note": "[In(H₂O)₆]³⁺ + C₆H₅N₃ ⇌ [In(C₆H₅N₃)(H₂O)₅]³⁺ + H₂O.", "ωB97M-V": 0.9, "PBE0-D3(BJ)": 0.7, "r²SCAN-D4": 0.5}, {"member": "Ir", "note": "[Ir(H₂O)₆]³⁺ + C₆H₅N₃ ⇌ [Ir(C₆H₅N₃)(H₂O)₅]³⁺ + H₂O.", "ωB97M-V": 9.5, "PBE0-D3(BJ)": 10.1, "r²SCAN-D4": 10.4}, {"member": "Au", "note": "[Au(H₂O)₄]³⁺ + C₆H₅N₃ ⇌ [Au(C₆H₅N₃)(H₂O)₃]³⁺ + H₂O.", "ωB97M-V": 6.6, "PBE0-D3(BJ)": 7.1, "r²SCAN-D4": 6.4, "CCSD(T)": 8.0}, {"member": "Bi", "note": "[Bi(H₂O)₈]³⁺ + C₆H₅N₃ ⇌ [Bi(C₆H₅N₃)(H₂O)₇]³⁺ + H₂O.", "ωB97M-V": -1.9, "PBE0-D3(BJ)": -2.0, "r²SCAN-D4": -2.5}], "agreement": {"margin": 0.5, "all methods": {"on_each_member's_sign": {"agree": 7, "disagree": 0, "too_close_to_tell": 3}, "on_each_pair's_order": {"agree": 41, "disagree": 0, "too_close_to_tell": 4}}, "PBE0-D3(BJ) against ωB97M-V": {"on_each_member's_sign": {"agree": 9, "disagree": 0, "too_close_to_tell": 1}, "on_each_pair's_order": {"agree": 43, "disagree": 0, "too_close_to_tell": 2}, "mean_difference": 0.17, "mean_absolute_difference_as_percent_of_the_mean_size": 12.1, "mean_absolute_difference_in_changes_between_members_as_percent_of_their_mean_size": 13.6}, "r²SCAN-D4 against ωB97M-V": {"on_each_member's_sign": {"agree": 7, "disagree": 0, "too_close_to_tell": 3}, "on_each_pair's_order": {"agree": 41, "disagree": 0, "too_close_to_tell": 4}, "mean_difference": -0.06, "mean_absolute_difference_as_percent_of_the_mean_size": 13.4, "mean_absolute_difference_in_changes_between_members_as_percent_of_their_mean_size": 14.4}}}, {"quantity": "log₁₀ K of binding, with no outer waters", "methods_and_checks": ["Single points in def2-TZVPD and SMD water, with any CCSD(T) in a local approximation (DLPNO) and near its basis limit, on B3LYP-D4's structures and vibrations of the lowest forms that a learned potential proposed, at 25 °C. Each species' form was chosen by ωB97M-V, allowing for outer waters, and so needn't be its lowest without them, or in another method. Against 553 binding constants that were measured, or follow from measured constants, ωB97M-V's values with no outer waters were 9.3 powers of ten off on average (185% of their mean size), with a mean error of +9.3. The other methods' average misses were: PBE0-D3(BJ) 10.0, r²SCAN-D4 10.1, LC-ωPBE-D3(BJ) 10.4, CCSD(T) 9.1 (on 188). Between like-charged cases that differ only in the ion or the ligand, the 2741 changes were off by 121% of their measured mean size, and 93% of the 1754 of a power of ten or more had the right sign. Within one oxidation state, the 2708 changes were off by 120% of their measured mean size, and 93% of the 1736 of a power of ten or more had the right sign. The check of ωB97M-V, whose marks were 2 powers of ten, 50% and 85%, was missed."], "members": [{"member": "Cr", "note": "[Cr(H₂O)₆]³⁺ + C₆H₅N₃ ⇌ [Cr(C₆H₅N₃)(H₂O)₅]³⁺ + H₂O.", "ωB97M-V": 1.0, "PBE0-D3(BJ)": 2.2, "r²SCAN-D4": 1.6, "LC-ωPBE-D3(BJ)": 2.7}, {"member": "Fe", "note": "[Fe(H₂O)₆]³⁺ + C₆H₅N₃ ⇌ [Fe(C₆H₅N₃)(H₂O)₅]³⁺ + H₂O. Its record lists a doubt.", "ωB97M-V": 0.2, "PBE0-D3(BJ)": 1.4, "r²SCAN-D4": 1.4, "LC-ωPBE-D3(BJ)": 1.6}, {"member": "Co", "note": "[Co(H₂O)₆]³⁺ + C₆H₅N₃ ⇌ [Co(C₆H₅N₃)(H₂O)₅]³⁺ + H₂O.", "ωB97M-V": 5.5, "PBE0-D3(BJ)": 6.5, "r²SCAN-D4": 6.3, "LC-ωPBE-D3(BJ)": 7.5}, {"member": "Ga", "note": "[Ga(H₂O)₆]³⁺ + C₆H₅N₃ ⇌ [Ga(C₆H₅N₃)(H₂O)₅]³⁺ + H₂O.", "ωB97M-V": 0.9, "PBE0-D3(BJ)": 1.6, "r²SCAN-D4": 0.9, "LC-ωPBE-D3(BJ)": 2.1}, {"member": "Ru", "note": "[Ru(H₂O)₆]³⁺ + C₆H₅N₃ ⇌ [Ru(C₆H₅N₃)(H₂O)₅]³⁺ + H₂O. Its record lists a doubt.", "ωB97M-V": 6.7, "PBE0-D3(BJ)": 8.3, "r²SCAN-D4": 8.3, "LC-ωPBE-D3(BJ)": 7.9}, {"member": "Rh", "note": "[Rh(H₂O)₆]³⁺ + C₆H₅N₃ ⇌ [Rh(C₆H₅N₃)(H₂O)₅]³⁺ + H₂O.", "ωB97M-V": 7.0, "PBE0-D3(BJ)": 8.6, "r²SCAN-D4": 8.4, "LC-ωPBE-D3(BJ)": 8.8}, {"member": "In", "note": "[In(H₂O)₆]³⁺ + C₆H₅N₃ ⇌ [In(C₆H₅N₃)(H₂O)₅]³⁺ + H₂O.", "ωB97M-V": 0.4, "PBE0-D3(BJ)": 1.2, "r²SCAN-D4": 0.4, "LC-ωPBE-D3(BJ)": 1.6}, {"member": "Ir", "note": "[Ir(H₂O)₆]³⁺ + C₆H₅N₃ ⇌ [Ir(C₆H₅N₃)(H₂O)₅]³⁺ + H₂O.", "ωB97M-V": 9.4, "PBE0-D3(BJ)": 11.2, "r²SCAN-D4": 11.3, "LC-ωPBE-D3(BJ)": 11.1}, {"member": "Au", "note": "[Au(H₂O)₄]³⁺ + C₆H₅N₃ ⇌ [Au(C₆H₅N₃)(H₂O)₃]³⁺ + H₂O.", "ωB97M-V": 12.2, "PBE0-D3(BJ)": 13.8, "r²SCAN-D4": 13.0, "LC-ωPBE-D3(BJ)": 14.1, "CCSD(T)": 13.5}, {"member": "Bi", "note": "[Bi(H₂O)₈]³⁺ + C₆H₅N₃ ⇌ [Bi(C₆H₅N₃)(H₂O)₈]³⁺.", "ωB97M-V": -2.5, "PBE0-D3(BJ)": -2.4, "r²SCAN-D4": -2.2, "LC-ωPBE-D3(BJ)": -2.5}], "agreement": {"margin": 0.5, "all methods": {"on_each_member's_sign": {"agree": 8, "disagree": 0, "too_close_to_tell": 2}, "on_each_pair's_order": {"agree": 38, "disagree": 0, "too_close_to_tell": 7}}, "PBE0-D3(BJ) against ωB97M-V": {"on_each_member's_sign": {"agree": 8, "disagree": 0, "too_close_to_tell": 2}, "on_each_pair's_order": {"agree": 40, "disagree": 0, "too_close_to_tell": 5}, "mean_difference": 1.16, "mean_absolute_difference_as_percent_of_the_mean_size": 25.3, "mean_absolute_difference_in_changes_between_members_as_percent_of_their_mean_size": 10.9}, "r²SCAN-D4 against ωB97M-V": {"on_each_member's_sign": {"agree": 8, "disagree": 0, "too_close_to_tell": 2}, "on_each_pair's_order": {"agree": 39, "disagree": 0, "too_close_to_tell": 6}, "mean_difference": 0.86, "mean_absolute_difference_as_percent_of_the_mean_size": 18.8, "mean_absolute_difference_in_changes_between_members_as_percent_of_their_mean_size": 14.1}, "LC-ωPBE-D3(BJ) against ωB97M-V": {"on_each_member's_sign": {"agree": 8, "disagree": 0, "too_close_to_tell": 2}, "on_each_pair's_order": {"agree": 39, "disagree": 0, "too_close_to_tell": 6}, "mean_difference": 1.41, "mean_absolute_difference_as_percent_of_the_mean_size": 30.8, "mean_absolute_difference_in_changes_between_members_as_percent_of_their_mean_size": 11.0}}}, {"quantity": "the product's shortest bond from the centre to that ligand, in Å", "methods_and_checks": ["B3LYP-D4 in C-PCM water, with no outer waters. Each species' form was chosen by ωB97M-V, allowing for outer waters, and so needn't be its lowest without them, or in another method."], "members": [{"member": "Cr", "note": "In [Cr(C₆H₅N₃)(H₂O)₅]³⁺.", "B3LYP-D4": 2.029}, {"member": "Fe", "note": "In [Fe(C₆H₅N₃)(H₂O)₅]³⁺.", "B3LYP-D4": 2.064}, {"member": "Co", "note": "In [Co(C₆H₅N₃)(H₂O)₅]³⁺.", "B3LYP-D4": 1.903}, {"member": "Ga", "note": "In [Ga(C₆H₅N₃)(H₂O)₅]³⁺.", "B3LYP-D4": 2.011}, {"member": "Ru", "note": "In [Ru(C₆H₅N₃)(H₂O)₅]³⁺.", "B3LYP-D4": 2.01}, {"member": "Rh", "note": "In [Rh(C₆H₅N₃)(H₂O)₅]³⁺.", "B3LYP-D4": 1.998}, {"member": "In", "note": "In [In(C₆H₅N₃)(H₂O)₅]³⁺.", "B3LYP-D4": 2.195}, {"member": "Ir", "note": "In [Ir(C₆H₅N₃)(H₂O)₅]³⁺.", "B3LYP-D4": 2.008}, {"member": "Au", "note": "In [Au(C₆H₅N₃)(H₂O)₃]³⁺.", "B3LYP-D4": 1.982}, {"member": "Bi", "note": "In [Bi(C₆H₅N₃)(H₂O)₈]³⁺.", "B3LYP-D4": 2.556}]}]}